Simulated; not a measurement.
{"formula": "Mn2GeO4", "space_group": "Pnma", "property": "relaxed structure and formation energy", "method": {"name": "r²SCAN+U (U = 1.7 eV on Mn)", "program": "dft", "known_error": "On oxides and halides with a U in our tests, it missed measured formation enthalpies by 0.03 eV per atom and volumes by 1% on average. Its competing phases and elements may have used any of our builds. Put on one zero, their energies agreed within 0.13 meV per atom in nine of ten, but about one magnetic run in fifty ended in another state."}, "notes": ["A learned potential took the relaxation's first steps, and DFT finished it. No distortion of lower symmetry was looked for, except any that an order of spins or orbitals brings, so the crystal may be unstable against one.", "The hull is built from a list of measured and predicted phases of these elements, in the same method. Most of those were relaxed by a learned potential and then loosely by DFT, which in a few left the potential's cell as it was.", "The energies of the metals with a U, and of O₂, F₂ and Cl₂, each have a shift that is fitted to measured formation enthalpies.", "A label such as Mn1 counts that element's sites, in the structure's order.", "The formation energy is relative to Mn's fitted energy, diamond Ge and O₂'s fitted energy.", "In our tests on oxides of divalent Mn or Ni, the gap in r²SCAN with a U was mostly too narrow, by up to 1.8 eV.", "r²SCAN+U can choose the wrong magnetic order, or give one to a crystal that really has none."], "structure": {"cell": {"a": 10.704, "b": 6.311, "c": 5.067}, "sites": [["Mn", "4a", 0, 0, 0], ["Mn", "4c", 0.2201, 0.25, 0.489], ["Ge", "4c", 0.4031, 0.25, 0.9341], ["O", "4c", 0.0537, 0.25, 0.7198], ["O", "4c", 0.4064, 0.25, 0.2775], ["O", "8d", 0.1652, 0.5295, 0.2743]], "relaxed_in": "r²SCAN+U (U = 1.7 eV on Mn)", "before_relaxation": {"source": "a calculated one from the Materials Project", "space_group": "Pnma", "cell": {"a": 10.691, "b": 6.295, "c": 5.064}, "sites": [["Mn", "4a", 0, 0, 0], ["Mn", "4c", 0.221, 0.25, 0.4893], ["Ge", "4c", 0.4032, 0.25, 0.9351], ["O", "4c", 0.0541, 0.25, 0.7204], ["O", "4c", 0.4066, 0.25, 0.2799], ["O", "8d", 0.1652, 0.5285, 0.2743]]}}, "values": {"formation_energy_eV_per_atom": -2.012, "energy_above_hull_meV_per_atom": 0, "band_gap_eV": 1.88, "gap_is_direct": true, "least_direct_gap_eV": 1.88, "density_g_per_cm3": 4.78, "volume_Å3_per_atom": 12.23, "magnetic_order": "antiferromagnetic", "kind_of_order_is_decided_in_this_method": true, "net_moment_μB_per_formula_unit": 0.0, "dimensions_of_bonding": 3, "is_polar": false, "nearest_neighbours_Å": {"Ge–O": 1.74, "Mn–O": 2.13}, "neighbours": {"Mn1": "6 O (2 at 2.18, 2 at 2.20 and 2 at 2.26 Å) [MnO₆ octahedron, angles 75 to 105°]", "Mn2": "6 O at 2.13 to 2.35 Å [MnO₆ octahedron, uneven bonds, angles 73 to 110°]", "Ge": "4 O (1 at 1.74, 2 at 1.77 and 1 at 1.79 Å) [GeO₄ tetrahedron, angles 100 to 118°]", "O1": "1 Ge at 1.79 Å and 3 Mn (1 at 2.13 and 2 at 2.20 Å)", "O2": "1 Ge at 1.74 Å and 3 Mn (2 at 2.18 and 1 at 2.26 Å)", "O3": "1 Ge at 1.77 Å and 3 Mn (1 at 2.15, 1 at 2.26 and 1 at 2.35 Å)"}, "shortest_distances_of_other_pairs_Å": {"Mn–Ge": 2.9, "Mn–Mn": 3.16, "Ge–Ge": 3.84}, "lowest_mixture_of_other_formulas": [{"formula": "MnGeO3", "space_group": "R-3", "share_of_atoms": 0.714, "formation_energy_eV_per_atom": -1.996, "structure_is_from": "the Materials Project"}, {"formula": "MnO", "space_group": "Fm-3m", "share_of_atoms": 0.286, "formation_energy_eV_per_atom": -1.97, "structure_is_from": "the Materials Project"}], "energy_above_that_mixture_meV_per_atom": -23}, "measured": ["Measured: density 4.79 g/cm³ (α, olivine type, X-ray density).", "Measured: density 4.82 g/cm³ (α, olivine type, X-ray density)."], "notes_on_the_results": {"notes": ["Through its 6 O, Mn1 shares edges with 4 Mn and 2 Ge, and corners with 4 Mn (Mn–O–Mn 117 to 125°) and 2 Ge. Through its 6 O, Mn2 shares edges with 2 Mn and 1 Ge, and corners with 8 Mn (Mn–O–Mn 117 to 131°) and 4 Ge. Through its 4 O, Ge shares edges with 3 Mn, and corners with 6 Mn.", "Another structure of this formula, a measured one (COD 9000261) in space group Imma, lies 3 meV per atom above the crystal, which counts as a tie, and its volume is about 6% smaller.", "Occupations of the d shells' natural orbitals, out of 1 for each spin, with U = 1.7 eV on Mn: Mn1, majority 1.00 × 3, 0.99 × 2 and minority 0.09 × 2, 0.03 × 2, 0.02; Mn2, majority 1.00 × 3, 0.99 × 2 and minority 0.09, 0.08, 0.03 × 2, 0.02.", "The band gap is direct, at Γ. The valence bands are as high at the zone-boundary point k = (0.5, 0, 0), to within 0.01 eV. Here k is in the reciprocal axes of the conventional cell."]}, "run_times": {"relaxation_and_ground_state": ["The learned potential PET-OMat, first guess at the structure, which DFT may not use (28 atoms): 12 s on 4 vCPUs (AMD EPYC).", "r²SCAN+U single point, 9 runs (28 atoms, spin-polarised): from 13 s (36 k-points, light settings) to 3.0 min (120 k-points) on 4 vCPUs, summing to 8.3 min.", "r²SCAN+U single point, 33 runs (spin-polarised, light settings): from 8 s to 20 s (both of those: 28 atoms, 36 k-points) on 16 vCPUs (AMD EPYC), summing to 6.6 min.", "r²SCAN+U relaxation (28 atoms, 36 k-points, spin-polarised, 5 steps): 86 s on 4 vCPUs (Intel Xeon Platinum 8488C).", "r²SCAN+U relaxation (28 atoms, 120 k-points, spin-polarised, 5 steps): 60 s on 16 vCPUs (AMD EPYC).", "r²SCAN+U relaxation (28 atoms, 120 k-points, spin-polarised, 5 steps): 6 s on one H100 GPU.", "r²SCAN+U single point with band energies (28 atoms, 120 k-points, bands at 85 k-points, spin-polarised): 4 s on one H100 GPU.", "r²SCAN+U single point with band energies (28 atoms, 120 k-points, bands at 26 k-points, spin-polarised): 61 s on 4 vCPUs (AMD EPYC 9R45).", "Together these used 2.7 vCPU-hours and 10 s of an H100."]}}